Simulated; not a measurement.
{"formula": "KNa2Sb", "space_group": "Fm-3m", "property": "band gap", "method": {"name": "HSE06, without phonons or spin–orbit coupling, but for the values that name the coupling", "program": "dft", "known_error": "In our tests on 150 semiconductors to which it gave 1 to 4 eV, HSE06 missed the measured gap by 0.3 eV on average, and was up to about 1 eV too narrow in ionic ones."}, "notes": ["The change that spin–orbit coupling makes to the gap is from HSE06 made self-consistent with it.", "In our tests on 16 gaps under 4 eV, HSE06 with the coupling was 0.2 eV narrower than measured on average, and it can be 1 eV narrower in an ionic crystal."], "structure": {"cell": {"a": 7.669}, "sites": [["K", "4a", 0, 0, 0], ["Na", "8c", 0.25, 0.25, 0.25], ["Sb", "4b", 0.5, 0.5, 0.5]], "relaxed_in": "r²SCAN+rVV10", "starting_structure": "a calculated one from the Materials Project"}, "values": {"band_gap_eV": 1.5, "gap_type": "direct", "valence_top_at": "Γ", "conduction_bottom_at": "Γ", "least_direct_gap_eV": 1.5, "band_gap_with_spin_orbit_eV": 1.31, "least_direct_gap_with_spin_orbit_eV": 1.31}, "measured": ["Measured: band gap 1.0 eV.", "Measured: band gap 1.0 eV (cubic, p-type photocathode).", "Measured: band gap 1.0 eV (cubic, AlCu2Mn type, p-type)."], "ground_state": {"method": "r²SCAN+rVV10", "program": "dft", "energy_above_hull_meV_per_atom": 0, "band_gap_eV": 1.49, "band_gap_with_spin_orbit_eV": 1.32, "magnetic_order": "none"}, "run_times": {"this_property": ["HSE06 single point with band energies (4 atoms, 5×5×5 k-mesh, bands at 1 k-point): 8 s on 16 vCPUs (AMD EPYC).", "HSE06 single point (4 atoms, 3×3×3 k-mesh): 4 s on 16 vCPUs (AMD EPYC).", "HSE06+SOC single point (4 atoms, 3×3×3 k-mesh): 9 s on 16 vCPUs (AMD EPYC).", "Together these used 5.6 vCPU-minutes."]}}